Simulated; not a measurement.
{"formula": "Pd6PtAg", "space_group": "P4/mmm", "property": "magnetic ordering temperature, exchange couplings and magnons", "method": {"name": "r²SCAN linear response, with a classical Monte Carlo", "program": "The DFT code and UppASD 6.0.2"}, "notes": ["The spins are turned slightly, with all the electrons free to relax, and the energy is mapped on E = −Σ J e·e over pairs of unit vectors, so a positive J favours parallel spins.", "The Curie–Weiss temperature is much rougher than an ordering temperature, and can have the wrong sign where couplings compete.", "A coupling's neighbours are the number of such pairs that an atom of its first site has, on average.", "An element's sites are numbered as they come in the structure.", "The values leave out spin–orbit coupling.", "The remaining notes are on the crystal's structure and ground state.", "The magnetic orders were compared without spin–orbit coupling, which is strong on Pt, and can change which is lowest."], "caution": "Some of these results are doubtful; see the notes after them.", "structure": {"cell": {"a": 3.931, "c": 7.894}, "sites": [["Pd", "1a", 0, 0, 0], ["Pd", "1b", 0, 0, 0.5], ["Pd", "4i", 0, 0.5, 0.2461], ["Pt", "1c", 0.5, 0.5, 0], ["Ag", "1d", 0.5, 0.5, 0.5]], "relaxed_in": "r²SCAN", "starting_structure": "a calculated one from the Alexandria database"}, "values": {"curie_temperature_K": 292, "mean_field_temperature_K": 384, "curie_weiss_temperature_K": 381, "model_keeps_the_order": true, "magnon_bandwidth_meV": 772, "spin_wave_stiffness_meV_Å2": 724, "exchange_stiffness_pJ_per_m": 5.8, "mean_spins_with_what_they_induce_μB": {"Pd1": 0.3, "Pd2": 0.25, "Pd3": 0.35, "Pt": 0.48}, "chief_couplings": [{"pair": "Pd1–Pd3", "distance_Å": 2.76, "neighbours": 8, "J_meV": 4.5}, {"pair": "Pd3–Pt", "distance_Å": 2.76, "neighbours": 2, "J_meV": 12.5}, {"pair": "Pd1–Pt", "distance_Å": 2.78, "neighbours": 4, "J_meV": 5.6}, {"pair": "Pd3–Pd3", "distance_Å": 2.78, "neighbours": 4, "J_meV": 7.7}, {"pair": "Pd3–Pd3", "distance_Å": 3.89, "neighbours": 1, "J_meV": 2.7}, {"pair": "Pd3–Pd3", "distance_Å": 5.53, "neighbours": 2, "J_meV": 2.9}, {"pair": "Pd3–Pd3", "distance_Å": 5.53, "neighbours": 2, "J_meV": 1.6}, {"pair": "Pd2–Pd3", "distance_Å": 2.81, "neighbours": 8, "J_meV": 7.6}, {"pair": "Pt–Pt", "distance_Å": 3.93, "neighbours": 4, "J_meV": 4.2}]}, "ground_state": {"method": "r²SCAN", "program": "dft", "energy_above_hull_meV_per_atom": 18, "magnetic_order": "ferromagnetic"}, "notes_on_the_results": {"notes": ["In this calculation it is a metal.", "All of one atom's couplings add up to: Pd1 +69.0, Pd2 +56.8, Pd3 +98.9, Pt +131 meV. The model fades them out between 12 and 24 Å, and each sum is of the faded ones, though the chief couplings are given whole.", "In the model this order is stable against every small turn, so no spiral, canting or other order lies lower.", "Moments this small change their size as they turn, which the model leaves out, so the temperatures may be wrong by a factor of two or more.", "The magnons are from linear spin-wave theory without anisotropy. The higher magnons would be broadened by the electrons' spin flips. The model holds these small moments at a fixed size, so its magnons may be far off.", "The response is on a k-mesh of 1,183 points, with a smearing of 0.1 eV.", "A metal's distant couplings converge slowly. In our test on 142 metals of up to 16 atoms, by the force theorem, a k-mesh 1.5 times as fine, with the couplings faded out by 36 Å, changed the mean-field temperature by a median 1%. It changed those stiffnesses and magnon speeds that we would give as values by a median 3%, and one in ten by over 14%, and it reversed the order's stability against small turns in 9 of the metals.", "The remaining notes are on the crystal's structure and ground state.", "The crystal lies 18 meV per atom above another structure of this formula, one built by analogy with a form of Pd₆PtCu, in space group Fm-3m.", "DFT often gives a metal weak moments that the real one lacks, so this one's may not be real."]}, "run_times": {"this_property": ["r²SCAN single point (8 atoms, 128 k-points, spin-polarised, light settings): 12 s on 4 vCPUs (AMD EPYC).", "r²SCAN single point with exchange couplings (8 atoms, 1,183 k-points, spin-polarised): 13 min on 16 vCPUs (Intel Xeon).", "UppASD, classical Heisenberg Monte Carlo temperature scan with the model's ground state and spin waves (7 spins and 11,619 couplings per cell, supercells of some thousands of spins): 11 min on 4 vCPUs (AMD EPYC).", "Together these used 4.3 vCPU-hours."]}}